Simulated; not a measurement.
{"formula": "CsRb2As2", "space_group": "C2/m", "property": "band gap", "method": {"name": "HSE06, without phonons or spin–orbit coupling", "program": "dft", "known_error": "We have no test on such magnets, and in our tests on 44 magnetic insulators of 3d metals HSE06 missed the measured gap by 0.7 eV on average."}, "notes": ["Whether the gap is direct is judged in the zone of the magnetic cell, which is twice as large as the crystal's primitive cell and folds its bands."], "caution": "The crystal's structure or ground state is in some doubt; see the notes after the results.", "values": {"band_gap_eV": 0.12, "gap_type": "direct", "least_direct_gap_eV": 0.12, "sizes_of_the_largest_moments_within_atomic_spheres_μB": {"As": 0.15}}, "structure": {"cell": {"a": 10.375, "b": 6.119, "c": 6.509, "beta": 116.38}, "sites": [["Cs", "2a", 0, 0, 0], ["Rb", "4i", 0.2561, 0, 0.7016], ["As", "4i", 0.4105, 0, 0.3033]], "relaxed_in": "r²SCAN+rVV10", "starting_structure": "a calculated one from the Alexandria database"}, "ground_state": {"method": "r²SCAN+rVV10", "program": "dft", "energy_above_hull_meV_per_atom": 54, "band_gap_eV": 0.0, "magnetic_order": "antiferromagnetic"}, "notes_on_the_results": {"notes": ["The remaining notes are on the crystal's structure and ground state.", "The crystal's relaxation began in space group C2/c with 10 atoms in the primitive cell, and ended within 0.03 Å of the higher symmetry of space group C2/m.", "DFT often gives a metal weak moments that the real one lacks, so this one's may not be real."]}, "run_times": {"this_property": ["HSE06 single point with band energies, 2 runs (10 atoms, 48 k-points, spin-polarised): 63 s (bands at 5 k-points) and 93 s (bands at 9 k-points) on 16 vCPUs (Intel Xeon)."]}}